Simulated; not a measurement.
{"formula": "La4AgAl3", "space_group": "P4/mmm", "property": "electric field gradients and quadrupole couplings", "method": {"name": "r²SCAN", "program": "dft", "known_error": "In our tests on 74 crystals, 83 quadrupole couplings of various elements lay typically 10% from the measured ones, and within 25% four times in five, though small ones can be far off."}, "notes": ["The gradients are for atoms at rest. Vzz is the tensor's principal value of largest size. A coupling is the size of eQVzz/h, for the isotope's tabulated quadrupole moment Q (Stone, IAEA, INDC(NDS)-0833, 2021). A site's number counts its element's sites in the structure's order."], "caution": "Some of these results are doubtful; see the notes after them.", "structure": {"cell": {"a": 3.711, "c": 16.064}, "sites": [["La", "2g", 0, 0, 0.1281], ["La", "2g", 0, 0, 0.3754], ["Ag", "1c", 0.5, 0.5, 0], ["Al", "1d", 0.5, 0.5, 0.5], ["Al", "2h", 0.5, 0.5, 0.2477]], "relaxed_in": "r²SCAN", "starting_structure": "a calculated one from the Alexandria database"}, "values": {"sites": {"La1": {"Vzz_1e21_V_per_m2": -4.66, "asymmetry": 0.0, "isotope": "139La", "quadrupole_coupling_size_MHz": 23.2, "highest_NQR_line_MHz": 4.97}, "La2": {"Vzz_1e21_V_per_m2": -5.91, "asymmetry": 0.0, "isotope": "139La", "quadrupole_coupling_size_MHz": 29.4, "highest_NQR_line_MHz": 6.31}, "Ag": {"Vzz_1e21_V_per_m2": -1.07, "asymmetry": 0.0}, "Al1": {"Vzz_1e21_V_per_m2": -0.82, "asymmetry": 0.0, "Vzz_axis": "along c", "isotope": "27Al", "quadrupole_coupling_size_MHz": 2.92, "highest_NQR_line_MHz": 0.876}, "Al2": {"Vzz_1e21_V_per_m2": -1.31, "asymmetry": 0.0, "Vzz_axis": "along c", "isotope": "27Al", "quadrupole_coupling_size_MHz": 4.64, "highest_NQR_line_MHz": 1.39}}}, "ground_state": {"method": "r²SCAN", "program": "dft", "energy_above_hull_meV_per_atom": 65, "magnetic_order": "none"}, "notes_on_the_results": {"notes": ["By Löwdin's projections, Al1's p orbital along the axis of Vzz holds 0.74 electrons, and the two across it 0.68 each on average; Al2's p orbital along the axis of Vzz holds 0.78 electrons, and the two across it 0.68 each on average. These counts move charge from anions to cations, so they compare only between sites with like neighbours, and to about 0.03 electron. In our tests an imbalance of under 0.2 electron followed the gradient poorly.", "At La1, La2 and Ag, a coarser mesh of k-points may change the gradient by up to a quarter, or by 0.04 × 10²¹ V/m² where it is small."]}, "run_times": {"this_property": ["r²SCAN single point with electric field gradients (8 atoms, 1,936 k-points): 14 s on 16 vCPUs (AMD EPYC).", "r²SCAN single point with electric field gradients (8 atoms, 864 k-points): 21 s on 4 vCPUs (AMD EPYC).", "r²SCAN single point (8 atoms, 507 k-points): 21 s on 4 vCPUs (AMD EPYC).", "Together these used 6.5 vCPU-minutes."]}}